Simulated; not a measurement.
{"formula": "Sr2InRhO6", "space_group": "P2_1/c", "property": "refractive index and optical absorption", "method": {"name": "r²SCAN by independent particles, moved to HSE06's gap, without excitons, local fields, phonons or spin–orbit coupling", "program": "dft", "known_error": "We have no test on magnets, and in our tests on 54 other crystals with direct gaps over 1.2 eV, it missed the refractive index measured below the gap by 3% on average."}, "notes": ["Spin–orbit coupling, which is left out, may change the gap and this spectrum.", "The onsets share the error of HSE06's gap. In our one test on a magnet of a 4d or 5d metal HSE06's gap was about 2 eV wider than the measured one, and in 44 magnetic insulators of 3d metals it missed by 0.7 eV on average.", "The remaining notes are on the crystal's structure and ground state.", "r²SCAN can choose the wrong magnetic order, or give one to a crystal that really has none."], "caution": "Some of these results are doubtful; see the notes after them.", "values": {"refractive_index_at_long_wavelengths": 2.64, "electronic_permittivity": 7.0, "refractive_index_at_589_nm": 2.72, "refractive_index_at_589_nm_by_polarisation": {"at 51° from a": 2.41, "at 38° from c": 2.63, "at 42° from b": 3.08}, "birefringence_at_long_wavelengths": 0.124, "birefringence_at_589_nm": 0.668, "abbe_number": null, "onset_of_direct_absorption_at_1_per_μm_eV": 1.52, "onset_above_band_gap_eV": 0.06, "onset_of_direct_absorption_at_10_per_μm_eV": 1.61, "direct_absorption_at_589_nm_per_μm": 18, "efficiency_of_an_ideal_solar_cell_0.5_μm_thick_by_direct_absorption_percent": 30.3}, "structure": {"cell": {"a": 5.674, "b": 5.7, "c": 9.81, "beta": 124.75}, "sites": [["Sr", "4e", 0.2566, 0.0327, 0.751], ["In", "2a", 0, 0, 0], ["Rh", "2d", 0.5, 0, 0.5], ["O", "4e", 0.1887, 0.0186, 0.2592], ["O", "4e", 0.2673, 0.702, 0.0336], ["O", "4e", 0.3356, 0.2235, 0.0413]], "relaxed_in": "r²SCAN", "starting_structure": "a calculated one from the Alexandria database"}, "ground_state": {"method": "r²SCAN", "program": "dft", "energy_above_hull_meV_per_atom": 0, "magnetic_order": "antiferromagnetic", "kind_of_order_is_decided_in_this_method": false}, "notes_on_the_results": {"notes": ["Every transition is moved up by 1.30 eV, which makes the least direct gap 1.51 eV, as in HSE06. The band gap in HSE06 is 1.47 eV, and without phonons nothing is absorbed between the two.", "The transition across r²SCAN's least direct gap is forbidden or nearly so: its Kane energy 2|p|²/m is under 0.01 eV. No transition at that point up to 3.0 eV higher has a mean Kane energy of 1 eV. But absorption is strong just above that gap, so the transition across the least direct gap doesn't describe the edge.", "The polarisations' onsets lie close together: their spread, from where one reaches 1 per μm to where all do, is 0.05 eV.", "Up to 9 eV, the mean ε₂, smoothed, has peaks of 6.3 at 1.7 eV, 5.0 at 2.5 eV, 5.0 at 3.3 eV and 5.3 at 5.0 eV.", "Light of 589 nm lies above the direct gap, so the index there is the real part of a complex one, which we haven't tested and which can change fast with the wavelength. The mean index rises by 0.1791 from 656 to 486 nm, for an Abbe number of 9.4, which doesn't count, since the crystal absorbs at or near those wavelengths.", "Sunlight (AM1.5G) offers 30.2 mA/cm² above the band gap of 1.47 eV, of which a film 500 nm thick on a mirror, with no reflection at its front, absorbs 28.2. With only the radiative loss of a perfect absorber with that gap, a film's efficiency would be 30.3%. That is as uncertain as the absorption near the edge.", "The shift exceeds the gap that it corrects, so the strength of the absorption near the edge is uncertain. Where that absorption is strong, the index is uncertain too, even at long wavelengths. In a magnet one shift for all transitions is crude, and those within an ion's own shell, which colour many such crystals, are missing. Its magnetic order, with its orbitals, has less symmetry than the given structure, and so adds to any difference between polarisations. Domains, or warmth, would average that part out.", "HSE06 can hold up moments and open a false gap in a compound of a 4d or 5d metal that is really a metal, as many ruthenates and molybdates are.", "The remaining notes are on the crystal's structure and ground state.", "The magnetic order is undecided, since the lowest states are too close to rank with confidence.", "Without a U, the gap in r²SCAN of a compound with moments on an open d shell can be several times too narrow.", "The ground state leaves out spin–orbit coupling, which is strong on Rh, and can change or remove the moments, and with them the order and any gap."]}, "run_times": {"this_property": ["HSE06 single point with band energies (40 atoms, 16 k-points, bands at 1 k-point, spin-polarised): 2.2 min on 32 vCPUs (AMD EPYC).", "r²SCAN single point with independent-particle optics, 2 runs (40 atoms, 180 k-points, spin-polarised): 3.2 min (1 k-point for the optics, 106 empty bands) and 2.6 h (174 empty bands) on 16 vCPUs (AMD EPYC).", "Together these used 44 vCPU-hours."]}}